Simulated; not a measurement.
{"formula": "YNbPd2Sn2", "space_group": "Pmn2_1", "property": "orbital make-up of the electronic states", "method": {"name": "r²SCAN, with Löwdin's projections of the states", "program": "our DFT code", "known_error": "In our tests on 61 crystals, our DFT code and VASP agreed within 0.05 eV on a centre and 1 point on a share nine times in ten, but another choice of orbitals often changes a share by 10 to 60% of itself, and typically moves a centre by 0.1 eV, or by 0.3 for an early metal's d and 0.7 for a metal's p."}, "notes": ["Our DFT code projects the states on free atoms' orbitals, made orthogonal by Löwdin's method, and our own script averages over energy, so counts and shares are approximate.", "A shell's centre is the mean energy of the middle 80% of its filled states, over all its element's atoms, and its marks are the means around their 10% and 90% points. Its count includes its share of the bonds, so a formally empty shell has one too.", "Energies are from the valence-band top, and states are counted down to −12 eV, or −17 for Y 4d, Nb 4d, Sn 5s and Sn 5p. A shell may have gaps between its marks, so its centre is a mean and needn't be a level. Weight in a distant band can pull a mark far out, and the centre too.", "The shares of the highest filled and the lowest empty state are means over any states that are degenerate with them. Those within 0.3 eV can differ, since a flatter band nearby can outweigh that state.", "The rest of the states lies in shells that aren't named, such as most elements' outer s, or in no orbital, as between the atoms. Most metals' empty p shells aren't projected on, so their neighbours' counts and shares take in part of that weight.", "The d shell of Y is wide enough to take in part of the neighbours' states, so its weight in the filled states can be too high.", "These states are calculated without spin–orbit coupling, which would split Sn 5p.", "The remaining notes are on the crystal's structure and ground state.", "In an intermetallic compound, boride, carbide or silicide of a transition metal, the gap in r²SCAN can be too wide as well as too narrow."], "values": {"filled_shells": {"Y 4d": {"electrons_per_atom": 2.1, "centre_eV": -2.13, "lower_mark_eV": -6.2, "upper_mark_eV": -0.4}, "Nb 4d": {"electrons_per_atom": 4.1, "centre_eV": -2.12, "lower_mark_eV": -5.1, "upper_mark_eV": -0.5}, "Pd 4d": {"electrons_per_atom": 9.2, "centre_eV": -3.84, "lower_mark_eV": -4.7, "upper_mark_eV": -2.6}, "Sn 5s": {"electrons_per_atom": 1.3, "centre_eV": -7.53, "lower_mark_eV": -8.6, "upper_mark_eV": -3.0}, "Sn 5p": {"electrons_per_atom": 3.0, "centre_eV": -2.38, "lower_mark_eV": -4.7, "upper_mark_eV": -0.6}}, "shares_within_0.3_eV_of_the_valence_band_top_percent": {"Nb 4d": 39, "Y 4d": 28, "Sn 5p": 21, "Pd 4d": 7, "Sn 5s": 1, "the rest": 5}, "shares_within_0.3_eV_of_the_conduction_band_bottom_percent": {"Nb 4d": 54, "Pd 4d": 19, "Sn 5p": 15, "Y 4d": 10, "the rest": 3}, "shares_of_the_highest_filled_state_percent": {"Nb 4d": 46, "Y 4d": 34, "Sn 5p": 11, "Pd 4d": 2, "the rest": 7}, "shares_of_the_lowest_empty_state_percent": {"Nb 4d": 49, "Pd 4d": 20, "Sn 5p": 16, "Y 4d": 13, "the rest": 2}}, "structure": {"cell": {"a": 4.498, "b": 9.052, "c": 6.425}, "sites": [["Y", "2a", 0, 0.1219, 0], ["Nb", "2a", 0, 0.6238, 0.0054], ["Pd", "2a", 0, 0.3886, 0.2633], ["Pd", "2a", 0, 0.8554, 0.2385], ["Sn", "2a", 0, 0.1334, 0.4929], ["Sn", "2a", 0, 0.6206, 0.5158]], "relaxed_in": "r²SCAN", "starting_structure": "a calculated one from the Open Quantum Materials Database"}, "ground_state": {"method": "r²SCAN", "program": "our DFT code", "energy_above_hull_meV_per_atom": 30, "magnetic_order": "none"}, "run_times": {"this_property": ["Our DFT code, r²SCAN single point with density of states (12 atoms, 140 k-points, 702-point k-mesh for the density of states): 47 s on 16 vCPUs (AMD EPYC)."]}}